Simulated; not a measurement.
{"subject": "wurtzite CdSe with In on 1.39% of the Cd sites (2.4×10²⁰ cm⁻³)", "series": ["Dopants on 1.39% of the Cd sites of wurtzite CdSe (2.4×10²⁰ cm⁻³)", "In on Cd in wurtzite CdSe"], "host": {"name": "wurtzite CdSe", "space_group": "P6_3mc", "conventional_vectors_ang": {"a": [2.158, 3.738, 0.0], "b": [2.158, -3.738, 0.0], "c": [0.0, 0.0, -7.043]}, "about": "Its lattice was relaxed beforehand in our DFT code, with r²SCAN+rVV10.", "conduction_edge_at": "Γ", "valence_edge_at": "Γ"}, "cell": {"about": "One neutral dopant in a periodic cell with the undoped lattice, so the dopants form an ordered array, all of them substitutional, with no pairs, clusters or compensating defects. It doesn't show whether so much can be dissolved, or how much of it would be active in a real sample. In particular, one neutral dopant can't form a negative DX centre by taking another's electron.", "formula": "Cd71Se72In", "nearest_dopants_apart_ang": 15.0, "vectors_ang": [[0.0, 14.952, 0.0], [-12.949, 7.476, 0.0], [0.0, 0.0, 21.129]]}, "structure": {"method": "r²SCAN in VASP 6.6.1 (our patched build), on a k-mesh of 3×3×3, through Γ, with our own optimiser. PBEsol first relaxed 6 starts with no symmetry in a cell of 72 atoms: the dopant on its site, with its neighbours moved out or in, with a bond broken in either of two ways, and shaken. r²SCAN then relaxed the lowest few there, each with the symmetry that it nearly had, and the best once more with no symmetry and a bond stretched. The lowest, and up to three others that might be lower at this concentration, were then relaxed in this cell. A form with less symmetry is taken only if it's lower by about 0.03 eV. In r²SCAN, a dopant whose valence differs from the replaced atom's began with a moment, and unless one is given lost it, or was lower without it. A hybrid's own relaxation, which wasn't run, might trap a carrier that this leaves free.", "site": "Cd site, beside 4 Se", "point_group": "3m", "keeps_the_site's_symmetry": true, "dopant's_move_ang": 0.0, "bonds_ang": ["Se 2.615", "Se 2.615", "Se 2.615", "Se 2.619"], "the_replaced_atom's_bonds_ang": ["Se 2.641", "Se 2.641", "Se 2.641", "Se 2.646"], "atoms_near_the_dopant_ang": ["In 0.000 0.000 0.000", "Se 0.000 2.466 -0.868", "Se -2.136 -1.233 -0.868", "Se 2.136 -1.233 -0.868", "Se 0.000 0.000 2.619"]}, "lattice_strain": {"method": "r²SCAN in VASP 6.6.1 (our patched build): the doped cell's stress, less the undoped cell's and corrected for the plane waves' cutoff and the forces left on its atoms, over the host's stiffness. This is the strain that would free the cell, to first order, averaged over the dopant's orientations. It includes the free carriers' own effect. The bands below are at the undoped lattice, and the gap's further change is the undoped host's under this strain, in r²SCAN.", "known_error": "Against measured lattices, for 17 dopants in Si, Ge, diamond, GaAs, GaSb and two oxides, the median error in the strain over the dopants' density was 0.25 Å³, or 9%, with every sign right, which passed our check. In those oxides, Nb's in SrTiO₃ was 1% too large, and Sn's in In₂O₃ 37% too small. It has no layered host.", "mean_linear_strain_percent": 0.089, "by_axis_percent": {"across c": 0.064, "along c": 0.138}, "linear_strain_over_the_dopants'_density_ang3": 3.63, "gap's_further_change_eV": -0.008}, "bands": {"method": "Each method is a self-consistent run in VASP 6.6.1 (our patched build) on the structure above, with a Gaussian smearing of 0.08 eV and no spin–orbit coupling. Our own script unfolds its orbitals by projecting them on the host's Bloch states. A doped cell's band edge is where most of the weight of the host's edge state has gone, so the dopant's own states may lie in the gap beyond it. Where the dopant splits degenerate states, an edge or valley is the mean of those that fold onto one k-point of the cell. Changes are from the same cell with no dopant, and an edge's own shift is against the mean potential at the cores of the host's atoms beyond the dopant's neighbours. A share on an atom is that of the weight within all the atoms' spheres. Carriers count as free where over half of their orbital (or 35%, if that gives a whole number of them) lies on the host's few states nearest the edge, or nearly all on its nearest dozen, and the edge itself holds some. Two filled orbitals that share one such state evenly count as one. The plane waves reach 330 eV, with the PAW files Cd_GW, In_d_GW and Se_GW. The undoped host's Fermi surface for that many carriers comes from fine k-meshes of its primitive cell, in the same method, at 0 K, and gives the rigid bands' values. The unfolded band's shift and slope at one pair of k-points then give the values with the dopant, and those with the same carriers in a uniform background in its place. Those points lie away from the array's Bragg planes, on HSE06's surface for the nearest of 0.5, 1, 2 or 3 carriers in the cell. An ordered array also slows an orbital just by mixing in the host's states that it folds nearby, as a random alloy wouldn't. So the slope is divided by that which the same mixture of up to 14 of the nearest would have in the rigid bands. The Fermi level and the edges keep the array's repulsion between those states, except among nearly level ones, whose mean is taken. The optical mass is ne²/ε₀ωp², with ωp unscreened, so a measured plasma edge lies lower by about √ε∞. It has no enhancement by phonons. None of these functionals has the carriers' dynamical screening, which narrows a real doped crystal's gap, and only the hybrid has part of their exchange. The absorption edge is the lowest vertical transition that the carriers don't block, whether or not it's allowed, with no excitons or band tails. The band that holds no carriers is taken to shift as its edge does. The array folds host states near the conduction edge onto each other, and the dopant's self-consistent potential mixes them. The scattering potential is the root-mean-square matrix element between those that first become nearly level, about 0.56 eV from the edge and 0.30 Å⁻¹ apart, times the cell's volume. Where a second band is nearly level at the same wavevector, the mean includes the element with it too, which may be zero by symmetry. In the Born approximation the rate of scattering between them goes as its square. It isn't a mobility, and says nothing of scattering between other states. It's left out where the dopant mixes them strongly with further levels.", "known_error": "The masses missed our check against measured plasma energies: for 10 pairs of host and dopant, HSE06's median error was 32%, and the meta-GGAs' 19 to 34%. In HSE06, Mo in In₂O₃ got no mass, and counts as a miss. P in Ge was within 1%, Sn in In₂O₃ about 10% too light, C in GaAs 45% too heavy, and Nb in SrTiO₃ 65% too light. Two labs' masses for Al in ZnO themselves differ by a factor of 1.8. The rise of the absorption edge, or of the Fermi level over the valence edge, missed our check: for 10 donors in oxides and GaN, HSE06's was always above the measured one, by a median of 0.24 eV, or 82%, and the meta-GGAs' by 0.23 to 0.29 eV. It had the right order in 39 of the 41 pairs of one lab's samples that differ by over 0.05 eV. The gap's narrowing by carriers missed our check: for Si in β-Ga₂O₃ and Zn in GaAs, HSE06 gave only about 12% of that inferred from measurements, and the meta-GGAs about 5%. In our tests on F in ZnO and Al in Si, a cutoff of 620 eV with finer grids moved the meta-GGAs' change of gap, Fermi level and mass by at most 1%. For Al in 54 atoms of Si, a finer k-mesh moved HSE06's by 3%, 1% and under 1%. The array's shape matters. For 147 dopants in two shapes of cell, scaled to one concentration, r²SCAN's change of gap differed by a median of 0.012 eV (28% of it), and for one in ten by over 0.04 eV, or more than its own size. Between two shapes of cell, for 120 donors and acceptors in r²SCAN, the dopant's effect on the Fermi level differed by a median of 0.006 eV (2% of its depth), and for one in ten by over 0.04 eV (9%). Its effect on the mass differed by under 4% of the mass for nine in ten.", "r²SCAN, a meta-GGA": {"k_mesh": "3×3×3, through Γ", "spin": "It was run without spin.", "outcome": "Each dopant gives 1 free electron to the host's conduction band, or 2.4×10²⁰ cm⁻³.", "undoped_gap_eV": 1.12, "gap_change_eV": -0.034, "conduction_edge": {"shift_eV": -0.055, "weight_kept_percent": 98, "on_the_dopant_percent": 2.9}, "valence_edge": {"shift_eV": -0.021, "weight_kept_percent": 99, "on_the_dopant_percent": 0.0}, "free_electrons": {"with_the_dopant": {"fermi_level_above_the_conduction_edge_eV": 0.795, "fermi_level_above_the_valence_edge_eV": 1.881, "absorption_edge's_rise_eV": 0.85, "optical_mass_in_electron_masses": 0.27, "unscreened_plasma_energy_eV": 1.12}, "undoped_in_a_uniform_background": {"gap_change_eV": -0.007, "fermi_level_above_the_conduction_edge_eV": 0.815, "absorption_edge's_rise_eV": 0.898, "optical_mass_in_electron_masses": 0.26, "unscreened_plasma_energy_eV": 1.14}, "undoped_with_rigid_bands": {"fermi_level_above_the_conduction_edge_eV": 0.813, "absorption_edge's_rise_eV": 0.903, "optical_mass_in_electron_masses": 0.26, "optical_mass_by_axis": {"across c": 0.269, "along c": 0.242}, "unscreened_plasma_energy_eV": 1.14, "states_at_the_fermi_level_per_eV_cm3": 6.7e+20}, "rigid_bands'_change_with_spin_orbit_coupling": {"fermi_level's_depth_eV": 0.003, "optical_mass_percent": 0}}, "band_at_the_fermi_surface": {"slope_over_the_undoped_band's": 0.96, "with_only_the_seven_nearest_put_down_to_the_array": 0.96, "with_the_array's_own_slowing": 0.93, "weight_kept_percent": 91, "on_the_dopant_percent": 6.2, "mostly_in_its_shell": "s", "on_the_replaced_atom_when_undoped_percent": 0.7}, "scattering_potential_for_electrons_eV_ang3": 230.0}, "TASK, a meta-GGA made for band gaps": {"k_mesh": "3×3×3, through Γ", "spin": "It was run without spin.", "outcome": "Each dopant gives 1 free electron to the host's conduction band, or 2.4×10²⁰ cm⁻³.", "undoped_gap_eV": 2.083, "gap_change_eV": -0.064, "conduction_edge": {"shift_eV": -0.083, "weight_kept_percent": 96, "on_the_dopant_percent": 3.8}, "valence_edge": {"shift_eV": -0.019, "weight_kept_percent": 99, "on_the_dopant_percent": 0.0}, "free_electrons": {"with_the_dopant": {"fermi_level_above_the_conduction_edge_eV": 0.633, "fermi_level_above_the_valence_edge_eV": 2.653, "absorption_edge's_rise_eV": 0.66, "optical_mass_in_electron_masses": 0.308, "unscreened_plasma_energy_eV": 1.05}, "undoped_in_a_uniform_background": {"gap_change_eV": -0.02, "fermi_level_above_the_conduction_edge_eV": 0.687, "absorption_edge's_rise_eV": 0.756, "optical_mass_in_electron_masses": 0.273, "unscreened_plasma_energy_eV": 1.11}, "undoped_with_rigid_bands": {"fermi_level_above_the_conduction_edge_eV": 0.683, "absorption_edge's_rise_eV": 0.773, "optical_mass_in_electron_masses": 0.274, "optical_mass_by_axis": {"across c": 0.287, "along c": 0.251}, "unscreened_plasma_energy_eV": 1.11, "states_at_the_fermi_level_per_eV_cm3": 7.1e+20}}, "band_at_the_fermi_surface": {"slope_over_the_undoped_band's": 0.89, "with_only_the_seven_nearest_put_down_to_the_array": 0.87, "with_the_array's_own_slowing": 0.8, "weight_kept_percent": 75, "on_the_dopant_percent": 12.0, "mostly_in_its_shell": "s", "on_the_replaced_atom_when_undoped_percent": 0.7}, "scattering_potential_for_electrons_eV_ang3": 350.0}, "LAK, a meta-GGA made for gaps and bonding": {"k_mesh": "3×3×3, through Γ", "spin": "It was run without spin.", "outcome": "Each dopant gives 1 free electron to the host's conduction band, or 2.4×10²⁰ cm⁻³.", "undoped_gap_eV": 1.469, "gap_change_eV": -0.033, "conduction_edge": {"shift_eV": -0.054, "weight_kept_percent": 98, "on_the_dopant_percent": 2.9}, "valence_edge": {"shift_eV": -0.021, "weight_kept_percent": 99, "on_the_dopant_percent": 0.0, "split_between": [{"shift_eV": -0.246, "weight_percent": 7}, {"shift_eV": -0.003, "weight_percent": 92}]}, "free_electrons": {"with_the_dopant": {"fermi_level_above_the_conduction_edge_eV": 0.72, "fermi_level_above_the_valence_edge_eV": 2.156, "absorption_edge's_rise_eV": 0.775, "optical_mass_in_electron_masses": 0.278, "unscreened_plasma_energy_eV": 1.1}, "undoped_in_a_uniform_background": {"gap_change_eV": -0.001, "fermi_level_above_the_conduction_edge_eV": 0.74, "absorption_edge's_rise_eV": 0.828, "optical_mass_in_electron_masses": 0.268, "unscreened_plasma_energy_eV": 1.12}, "undoped_with_rigid_bands": {"fermi_level_above_the_conduction_edge_eV": 0.74, "absorption_edge's_rise_eV": 0.828, "optical_mass_in_electron_masses": 0.268, "optical_mass_by_axis": {"across c": 0.277, "along c": 0.251}, "unscreened_plasma_energy_eV": 1.12, "states_at_the_fermi_level_per_eV_cm3": 6.9e+20}}, "band_at_the_fermi_surface": {"slope_over_the_undoped_band's": 0.96, "with_only_the_seven_nearest_put_down_to_the_array": 0.96, "with_the_array's_own_slowing": 0.93, "weight_kept_percent": 91, "on_the_dopant_percent": 6.1, "mostly_in_its_shell": "s", "on_the_replaced_atom_when_undoped_percent": 0.7}, "scattering_potential_for_electrons_eV_ang3": 250.0}, "no_result": {"HSE06": "It wasn't run in this cell."}, "agreement": "The methods agree on the number of free carriers. At the undoped lattice the gap narrows in r²SCAN, TASK and LAK. Against the rigid bands', the optical mass changes by no more than 8% in r²SCAN and LAK, and rises in TASK. That difference may be due to the correction for the array, rather than to the functionals."}, "run_times": ["PBEsol relaxation of a doped cell in VASP, 6 runs (72 atoms): 230 to 1,304 s each on 16 vCPUs (AMD EPYC, Intel Xeon).", "r²SCAN relaxation of a doped cell in VASP, 3 runs (72 to 144 atoms): 1,655 to 6,815 s each on 32 vCPUs (AMD EPYC, Intel Xeon).", "r²SCAN bands of the doped cell in VASP (144 atoms): 3,317 s on 32 vCPUs (Intel Xeon).", "r²SCAN bands of the undoped cell in VASP (144 atoms): 2,716 s on 32 vCPUs (AMD EPYC).", "r²SCAN bands of the undoped cell with carriers in a uniform background in VASP (144 atoms): 4,305 s on 32 vCPUs (AMD EPYC).", "TASK bands of the doped cell in VASP (144 atoms): 4,295 s on 32 vCPUs (Intel Xeon).", "TASK bands of the undoped cell in VASP (144 atoms): 3,431 s on 32 vCPUs (Intel Xeon).", "TASK bands of the undoped cell with carriers in a uniform background in VASP (144 atoms): 4,316 s on 32 vCPUs (AMD EPYC).", "LAK bands of the doped cell in VASP (144 atoms): 4,142 s on 32 vCPUs (AMD EPYC).", "LAK bands of the undoped cell in VASP (144 atoms): 3,095 s on 32 vCPUs (AMD EPYC).", "LAK bands of the undoped cell with carriers in a uniform background in VASP (144 atoms): 4,805 s on 32 vCPUs (AMD EPYC).", "r²SCAN stress of the doped cell in VASP (144 atoms): 9,238 s on 32 vCPUs (AMD EPYC).", "r²SCAN stress of the undoped cell in VASP (144 atoms): 5,880 s on 32 vCPUs (Intel Xeon)."]}